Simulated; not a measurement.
{"formula": "ZnGaAlF6", "space_group": "P312", "property": "Bader charges", "method": {"name": "r²SCAN, with Bader's analysis of the density", "program": "our DFT code", "known_error": "In our tests on over 100 crystals, our DFT code's and VASP's mean charges of an element differed by 0.01 e in the median, and by about 0.3 e at most, in perchlorates, where our DFT code's match a calculation with all the electrons."}, "notes": ["A Bader charge is not an oxidation state: in a salt it's usually smaller, and in an alloy it also counts how the atoms share the space.", "Our own script averages the atoms' charges, and gives any maximum of the density on a bond between two like atoms of a non-metal or metalloid to those atoms.", "The remaining notes are on the crystal's structure and ground state.", "The gap of a halide in r²SCAN is typically 25 to 35% too narrow, by our tests."], "values": {"mean_charges_e": {"Zn": 1.52, "Ga": 0.95, "Al": 2.63, "F": -0.85}, "mean_basin_volumes_Å3": {"Zn": 8.9, "Ga": 23.7, "Al": 3.0, "F": 15.1}}, "structure": {"cell": {"a": 5.162, "c": 5.583}, "sites": [["Zn", "1a", 0, 0, 0], ["Ga", "1d", "1/3", "2/3", 0.5], ["Al", "1e", "2/3", "1/3", 0], ["F", "6l", 0.3644, 0.0572, 0.8156]], "relaxed_in": "r²SCAN", "starting_structure": "a calculated one from the Alexandria database"}, "ground_state": {"method": "r²SCAN", "program": "our DFT code", "energy_above_hull_meV_per_atom": 118, "magnetic_order": "none"}, "notes_on_the_results": {"notes": ["The basins leave out 2% of the cell, where the density is under 0.001 electrons per bohr³."]}, "run_times": {"this_property": ["Our DFT code, r²SCAN single point with Bader charges (9 atoms, 7×7×7 k-mesh): 14 s on 4 vCPUs (AMD EPYC)."]}}